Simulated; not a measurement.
{"formula": "NbNiPd", "space_group": "Pmmn", "property": "orbital make-up of the electronic states", "method": {"name": "r²SCAN, with Löwdin's projections of the states", "program": "our DFT code", "known_error": "In our tests on 61 crystals, our DFT code and VASP agreed within 0.05 eV on a centre and 1 point on a share nine times in ten, but another choice of orbitals often changes a share by 10 to 60% of itself, and typically moves a centre by 0.1 eV, or by 0.3 for an early metal's d and 0.7 for a metal's p."}, "notes": ["Our DFT code projects the states on free atoms' orbitals, made orthogonal by Löwdin's method, and our own script averages over energy, so counts and shares are approximate.", "A shell's centre is the mean energy of the middle 80% of its filled states, over all its element's atoms, and its marks are the means around their 10% and 90% points. Its count includes its share of the bonds, so a formally empty shell has one too.", "Energies are from the Fermi level, and states are counted down to −12 eV, or −17 for Nb 4d. A shell may have gaps between its marks, so its centre is a mean and needn't be a level. Weight in a distant band can pull a mark far out, and the centre too.", "Densities of states are of both spins, and are converged to about 5%, except beside narrow peaks and in dips. Those at the Fermi level are averaged over about 0.1 eV, so beside a steep edge they take in its tail.", "The rest of the states lies in shells that aren't named, such as most elements' outer s, or in no orbital, as between the atoms. Most metals' empty p shells aren't projected on, so their neighbours' counts and shares take in part of that weight."], "values": {"filled_shells": {"Nb 4d": {"electrons_per_atom": 4.3, "centre_eV": -2.68, "lower_mark_eV": -5.1, "upper_mark_eV": -0.4}, "Ni 3d": {"electrons_per_atom": 8.8, "centre_eV": -2.03, "lower_mark_eV": -3.6, "upper_mark_eV": -0.8}, "Pd 4d": {"electrons_per_atom": 9.2, "centre_eV": -3.54, "lower_mark_eV": -5.2, "upper_mark_eV": -1.6}}, "states_at_the_fermi_level_per_eV_per_atom": 0.62, "mean_states_per_eV_per_atom_in_ranges_from_the_fermi_level": {"−1.5 to 0 eV": 1.17, "−0.3 to 0 eV": 0.72, "0 to 0.3 eV": 0.58, "0 to 1.5 eV": 0.53}, "shares_at_the_fermi_level_percent": {"Nb 4d": 48, "Ni 3d": 26, "Pd 4d": 13, "the rest": 13}, "states_at_the_fermi_level_per_eV_per_atom_of_its_element": {"Nb 4d": 0.9, "Ni 3d": 0.48, "Pd 4d": 0.24}}, "structure": {"origin_choice": 2, "cell": {"a": 2.802, "b": 3.726, "c": 8.207}, "sites": [["Nb", "2a", 0.25, 0.25, 0.2312], ["Ni", "2a", 0.25, 0.25, 0.9288], ["Pd", "2a", 0.25, 0.25, 0.5941]], "relaxed_in": "r²SCAN", "starting_structure": "a calculated one from the Alexandria database"}, "ground_state": {"method": "r²SCAN", "program": "our DFT code", "energy_above_hull_meV_per_atom": 43, "magnetic_order": "none"}, "notes_on_the_results": {"notes": ["Within 1.5 eV of the Fermi level the density of states, per eV and atom and averaged over about 0.1 eV, is highest (1.93) at the lower end of that range. Within 1.5 eV of the Fermi level it is lowest (0.44) at +0.85 eV."]}, "run_times": {"this_property": ["Our DFT code, r²SCAN single point with density of states (6 atoms, 650 k-points, 3,312-point k-mesh for the density of states): 13 s on 16 vCPUs (AMD EPYC)."]}}